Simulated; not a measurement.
{"formula": "Zn2(AsO4)(OH)", "space_group": "P-1", "property": "electronic permittivity and Born charges", "method": {"name": "HSE06 perturbation theory, with the ions held, on the structure from r²SCAN", "program": "dft", "known_error": "In our tests of HSE06 on 19 crystals without moments, the electronic permittivity was typically 2% from the measured one, and at worst 35% too low, but no tested crystal was molecular or hydrogen-bonded."}, "notes": ["The indices and the reflectance, at normal incidence, hold well below the gap and above the vibrations, and the polarisability is by Clausius and Mossotti's relation. A single permittivity is a mean over directions, and the single index and the reflectance follow from the mean electronic permittivity. The principal indices are listed lowest first, and the birefringence is their spread.", "Tensors have x along a and y in the plane of a and b, and a Born tensor is that of the atom at its site's listed position, with a row for each direction of the field. An element's sites are numbered in the structure's order.", "The structure's stability wasn't tested in HSE06.", "The remaining notes are on the crystal's structure and ground state.", "The gap in r²SCAN is typically 20 to 30% too narrow, by our tests."], "values": {"electronic_permittivity": 3.0, "refractive_index": 1.73, "principal_refractive_indices": [1.694, 1.746, 1.753], "birefringence": 0.059, "reflectance_below_the_gap": 0.072, "electronic_polarisability_Å3_per_formula_unit": 9.9, "electronic_permittivity_tensor": [[3.02, 0.02, 0.09], [0.02, 3.05, -0.02], [0.09, -0.02, 2.93]], "born_charges_e": [{"site": "Zn1", "mean": 2.34, "tensor": [[2.01, 0.15, 0.17], [-0.04, 2.46, 0.07], [0.34, -0.08, 2.55]]}, {"site": "Zn2", "mean": 2.19, "tensor": [[2.48, -0.04, 0.25], [-0.09, 2.37, -0.19], [-0.1, -0.1, 1.72]]}, {"site": "H", "mean": 0.5, "tensor": [[0.67, 0.11, 0.07], [0.19, 0.33, 0.09], [0, 0.06, 0.5]]}, {"site": "As", "mean": 3.39, "tensor": [[3.38, -0.1, -0.01], [0.15, 3.46, -0.07], [0.22, 0.01, 3.33]]}, {"site": "O1", "mean": -1.71, "tensor": [[-1.8, 0.06, 0.3], [0.05, -1.32, -0.14], [0.3, -0.1, -1.99]]}, {"site": "O2", "mean": -1.82, "tensor": [[-1.37, -0.48, -0.42], [-0.47, -2.02, -0.26], [-0.57, -0.29, -2.05]]}, {"site": "O3", "mean": -1.64, "tensor": [[-1.47, 0.14, 0.02], [0.12, -2.09, 0.25], [-0.04, 0.19, -1.36]]}, {"site": "O4", "mean": -1.52, "tensor": [[-1.68, -0.09, 0.17], [-0.07, -1.46, 0], [0.3, 0.05, -1.43]]}, {"site": "O5", "mean": -1.73, "tensor": [[-2.22, 0.26, -0.55], [0.16, -1.71, 0.25], [-0.45, 0.26, -1.27]]}]}, "measured": ["Measured: refractive index 1.771 (paradamite, at 589 nm).", "Measured on Zn2AsO4(OH) (adamite, Pnnm): size of the birefringence 0.049 (at 589 nm)."], "structure": {"cell": {"a": 5.623, "b": 5.815, "c": 6.728, "alpha": 76.57, "beta": 75.97, "gamma": 87.93}, "sites": [["Zn", "2i", 0.0217, 0.2339, 0.3127], ["Zn", "2i", 0.3929, 0.7499, 0.9996], ["H", "2i", 0.4261, 0.4046, 0.3121], ["As", "2i", 0.1687, 0.2539, 0.7748], ["O", "2i", 0.045, 0.7523, 0.996], ["O", "2i", 0.0553, 0.1115, 0.6242], ["O", "2i", 0.2384, 0.5349, 0.6414], ["O", "2i", 0.3526, 0.3906, 0.1983], ["O", "2i", 0.4231, 0.1171, 0.8332]], "relaxed_in": "r²SCAN", "starting_structure": "a measured one from the Crystallography Open Database"}, "ground_state": {"method": "r²SCAN", "program": "dft", "energy_above_hull_meV_per_atom": 0, "magnetic_order": "none"}, "run_times": {"this_property": ["HSE06 single point (18 atoms, 18 k-points): 15 s on 16 vCPUs (AMD EPYC).", "HSE06 DFPT permittivity and Born charges with their ground state (18 atoms, 18 k-points, further k-points of its own for the field's response): 76 s on 16 vCPUs (AMD EPYC).", "Together these used 24 vCPU-minutes."]}}